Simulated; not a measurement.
{"material": "amorphous SiO₂/largely crystalline HfO₂ with an oxide layer of 50% Al and 50% Hg", "family": "dipole layers between amorphous silica and largely crystalline hafnia", "design": {"dopant": "Hg", "codopant": "Al", "share": 50}, "added_cations_1e14_per_cm2": {"Al": 3.63, "Hg": 3.63}, "method": "Learned potentials made this structure. NEP89 quenched the two films, and PET-MAD relaxed them, and then, with every mass set to 25 u, melted the middle of the stack at 5000 K, held it at 3200 K for 4.5 ps, cooled it to 1400 K in 9 ps and then to 100 K, and relaxed it. r²SCAN at 500 eV (PAW, Γ point, dipole correction) then relaxed it for up to 12 steps, towards 0.12 eV/Å. Atoms tagged 0 stayed where the potentials put them, and those tagged 2 moved as one body. The undoped stacks' and crystalline oxides' values were calculated beforehand in the DFT code, with the same PAW files. A threshold shift is the vacuum step of a blank, which is the same stack with a layer of HfO₂, less this stack's.", "check_against_measurements": "This method missed its check: for six elements, differences between mean shifts were 0.32 V off, where 0.25 was allowed and predicting no change gives 0.44. That supports a large change's direction, and not its size. The other quantities are unchecked. Measured with Al alone, in other stacks: +40 mV for each 10¹⁴/cm² (Suarez-Segovia et al., IEEE Electron Device Letters), and +0.12 V for 0.56 nm of its oxide (Zheng et al., IEEE Transactions on Electron Devices, 2022). No measured shift was compared for Hg.", "limits": "There is no silicon channel, gate metal or fixed charge, and the layer was put at the interface by hand. The potentials have no explicit long-range electrostatics. PET-MAD's energies favour large dipoles more than r²SCAN's do, so it probably exaggerates differences between layers. The slab's free faces can set its gap. The melt's height is fixed by an assumed volume for each oxide, which the added thickness mostly repeats.", "note": "This is one small glass. Its step scatters from glass to glass by 0.6 to 1.2 V, depending on the layer, so only the mean of many is a prediction. A state's shares are as the DFT code divides it among the atoms, and another division would give other shares.", "zero_of_the_shifts": "The blank only adds HfO₂ to HfO₂, which should shift nothing, yet its vacuum step lies 0.26 ± 0.05 V from that of the stack with no layer, for an unknown cause. So the zero of these shifts is unsure by about that much, and those from the blank were mostly more negative than the measured ones.", "threshold_shift_of_all_cells_V": {"mean": -0.323, "standard_error": 0.075, "cells": 103, "mean_from_the_stack_with_no_layer": -0.052}, "r2SCAN": {"vacuum_step_hafnia_less_silica_eV": -1.823, "slab_gap_eV": 3.221, "highest_filled_state_shares": {"Si": 0.03, "O": 0.93, "Hf": 0.0, "Al": 0.0, "Hg": 0.04}, "lowest_empty_state_shares": {"Si": 0.01, "O": 0.53, "Hf": 0.05, "Al": 0.03, "Hg": 0.38}, "threshold_shift_V": -0.094, "largest_force_left_eV_per_angstrom": 0.339, "dopants": {"Al": {"effective_coordination_number": 4.16, "oxygen_bond_angstrom": 1.768, "share_of_its_oxygens_on_Si": 0.29, "share_of_its_oxygens_on_Hf": 0.71}, "Hg": {"effective_coordination_number": 2.2, "oxygen_bond_angstrom": 2.047, "share_of_its_oxygens_on_Si": 0.43, "share_of_its_oxygens_on_Hf": 0.43}}, "Si_O_Si_bridges": 38, "oxygens_on_one_Si": 20, "O_O_bonds": 0}, "structure_from_the_learned_potentials": {"cell_angstrom": [10.5, 10.5, 29.0], "elements": "Si Si O O Si O Si O O O O O Si O O O Si O O O O Si O O Si O O O O O Si O O O O O O Si O O Si O O O Si O O O O O O Si O Si O O O Si O Si Si O Si Si Si Si Si O Si O Si O O O O Hf O Hf O O Hf O O Hf Hf Hf O Hf Hf O Hf O O O O O O O O Hf Hf O O O Hf Hf O Hf O O O O O Hf O O Hf Hf O O O Hf O O O O O Hf O O O Hf Hf O O O O Hf Hf Hf O O O O O O O Al O Al Hg Hg O O Hg O Al Al O O O Hg", "tags": "111011001010100101001111001110011000111011100111001000000111101000000110222122221111121121111222212122212212221121122211112111211122212211212121111111111111111111", "positions_angstrom": [[9.502, 8.81, 11.07], [0.395, 4.135, 12.155], [9.425, 7.438, 10.244], [8.092, 8.083, 7.91], [0.179, 2.693, 9.29], [9.987, 0.23, 15.876], [3.524, 4.917, 7.935], [3.116, 3.634, 6.991], [0.748, 0.702, 12.493], [4.098, 6.416, 5.443], [4.546, 4.194, 11.986], [0.769, 2.7, 6.014], [1.09, 0.401, 10.919], [2.774, 8.664, 6.413], [2.64, 6.227, 7.576], [7.371, 1.344, 10.029], [5.498, 5.743, 6.075], [0.012, 1.279, 10.056], [1.29, 6.825, 5.487], [4.812, 10.078, 6.007], [3.464, 5.05, 14.891], [4.909, 4.666, 10.492], [9.786, 3.623, 13.274], [5.334, 10.063, 10.379], [6.309, 0.128, 6.201], [5.06, 5.32, 7.582], [1.82, 5.541, 17.729], [0.552, 5.754, 12.235], [4.926, 1.779, 9.195], [6.863, 2.955, 7.645], [2.055, 2.389, 6.97], [6.557, 0.297, 12.4], [5.75, 10.476, 15.014], [10.346, 6.828, 7.828], [1.585, 2.335, 8.528], [8.13, 5.674, 8.923], [2.714, 0.591, 10.621], [6.833, 0.014, 10.848], [6.195, 2.381, 13.948], [6.619, 6.899, 6.019], [3.087, 1.929, 16.487], [8.084, 9.516, 10.689], [5.771, 6.092, 10.453], [3.594, 10.123, 8.442], [2.75, 7.057, 6.182], [6.29, 3.862, 9.981], [3.594, 4.611, 9.53], [8.152, 0.429, 14.328], [6.418, 1.572, 5.442], [9.166, 7.465, 5.588], [0.459, 9.419, 10.633], [3.431, 10.082, 6.836], [10.021, 4.987, 6.077], [7.791, 7.989, 6.302], [2.642, 0.963, 6.472], [6.151, 4.342, 5.468], [6.517, 0.387, 7.786], [2.235, 8.679, 15.646], [9.507, 8.768, 12.702], [4.117, 0.446, 9.71], [6.55, 0.802, 13.907], [9.66, 3.036, 7.997], [7.202, 5.255, 10.195], [9.029, 7.041, 8.749], [10.364, 6.546, 6.218], [6.956, 3.012, 6.011], [6.589, 1.735, 8.672], [8.534, 3.008, 5.615], [9.867, 3.431, 6.422], [8.062, 5.099, 11.547], [8.518, 0.922, 15.89], [7.341, 9.453, 5.749], [6.059, 7.478, 23.552], [8.451, 9.227, 21.544], [3.251, 0.477, 23.499], [3.488, 3.639, 13.596], [5.73, 2.228, 21.741], [9.868, 0.474, 22.03], [6.058, 0.478, 23.552], [3.201, 9.229, 21.542], [10.271, 10.201, 13.834], [6.013, 7.668, 16.242], [3.688, 8.795, 15.08], [3.184, 2.379, 19.384], [0.431, 4.006, 17.973], [7.202, 9.227, 23.129], [1.926, 0.844, 16.345], [8.528, 2.126, 19.455], [4.617, 7.478, 22.025], [1.941, 7.087, 15.929], [3.141, 9.248, 19.229], [2.382, 3.038, 17.497], [9.972, 7.409, 15.777], [5.73, 5.727, 21.74], [3.201, 2.229, 21.543], [0.809, 0.474, 23.555], [3.201, 5.731, 21.543], [4.313, 1.642, 17.588], [8.499, 3.979, 23.504], [5.775, 7.204, 18.294], [1.954, 5.725, 23.13], [6.058, 3.979, 23.554], [0.479, 9.226, 21.742], [1.889, 9.082, 17.24], [7.204, 5.727, 23.13], [1.954, 2.225, 23.13], [9.83, 5.774, 18.15], [7.203, 2.227, 23.13], [0.809, 3.976, 23.558], [3.249, 3.978, 23.498], [7.587, 0.358, 17.051], [4.446, 7.478, 19.845], [8.45, 2.229, 21.546], [3.024, 5.628, 19.434], [9.774, 0.446, 19.872], [3.25, 7.478, 23.501], [9.866, 7.475, 22.03], [4.618, 3.979, 22.026], [4.47, 0.466, 19.886], [4.331, 3.998, 19.853], [6.837, 2.573, 18.421], [0.556, 7.311, 17.665], [0.478, 5.726, 21.743], [7.956, 4.969, 15.275], [1.77, 3.93, 19.694], [9.371, 7.448, 19.98], [0.478, 2.226, 21.745], [5.957, 0.505, 18.37], [7.276, 0.535, 19.846], [4.225, 5.961, 17.667], [0.81, 7.475, 23.555], [1.955, 9.224, 23.129], [9.866, 3.975, 22.031], [0.232, 4.185, 16.019], [8.5, 7.478, 23.505], [8.5, 0.476, 23.503], [2.021, 0.477, 19.174], [8.568, 9.29, 19.502], [4.618, 0.479, 22.027], [0.563, 0.315, 17.746], [5.729, 9.228, 21.739], [8.594, 2.488, 15.727], [8.45, 5.73, 21.545], [7.149, 5.965, 18.84], [6.831, 8.872, 18.685], [0.17, 3.764, 10.531], [9.341, 4.016, 19.83], [8.727, 5.778, 19.623], [4.594, 9.383, 17.679], [5.105, 9.156, 15.911], [7.036, 3.989, 16.875], [7.203, 3.729, 12.775], [1.215, 9.142, 14.512], [1.802, 3.477, 12.673], [7.979, 7.361, 15.887], [10.072, 2.118, 18.035], [9.382, 3.874, 14.989], [3.007, 5.742, 16.376], [3.61, 2.283, 15.032], [1.923, 7.551, 19.303], [9.975, 9.072, 18.032], [0.065, 6.554, 13.984]]}, "structure_after_r2SCAN": {"cell_angstrom": [10.5, 10.5, 29.0], "elements": "Si Si O O Si O Si O O O O O Si O O O Si O O O O Si O O Si O O O O O Si O O O O O O Si O O Si O O O Si O O O O O O Si O Si O O O Si O Si Si O Si Si Si Si Si O Si O Si O O O O Hf O Hf O O Hf O O Hf Hf Hf O Hf Hf O Hf O O O O O O O O Hf Hf O O O Hf Hf O Hf O O O O O Hf O O Hf Hf O O O Hf O O O O O Hf O O O Hf Hf O O O O Hf Hf Hf O O O O O O O Al O Al Hg Hg O O Hg O Al Al O O O Hg", "tags": "111011001010100101001111001110011000111011100111001000000111101000000110222122221111121121111222212122212212221121122211112111211122212211212121111111111111111111", "positions_angstrom": [[9.524, 8.857, 11.043], [0.755, 4.302, 11.856], [9.436, 7.488, 10.22], [8.092, 8.083, 7.91], [0.206, 2.79, 9.252], [10.797, 0.385, 15.607], [3.524, 4.917, 7.935], [3.116, 3.634, 6.991], [0.845, 0.666, 12.478], [4.098, 6.416, 5.443], [4.74, 4.004, 11.865], [0.769, 2.7, 6.014], [1.094, 0.497, 10.882], [2.774, 8.664, 6.413], [2.64, 6.227, 7.576], [7.362, 1.362, 10.052], [5.498, 5.743, 6.075], [-0.001, 1.502, 10.199], [1.29, 6.825, 5.487], [4.812, 10.078, 6.007], [3.915, 5.162, 14.512], [4.976, 4.597, 10.393], [10.11, 4.078, 12.996], [5.324, 10.197, 10.557], [6.309, 0.128, 6.201], [5.06, 5.32, 7.582], [2.567, 5.709, 17.38], [1.336, 5.837, 11.922], [4.931, 1.792, 9.167], [6.863, 2.955, 7.645], [2.055, 2.389, 6.97], [6.747, 0.424, 12.582], [6.531, 10.735, 15.37], [10.346, 6.828, 7.828], [1.585, 2.335, 8.528], [8.13, 5.674, 8.923], [2.708, 0.648, 10.57], [6.857, 0.104, 10.982], [6.975, 2.533, 14.199], [6.619, 6.899, 6.019], [3.849, 2.057, 16.136], [8.066, 9.548, 10.822], [5.738, 6.067, 10.404], [3.594, 10.123, 8.442], [2.75, 7.057, 6.182], [6.394, 3.863, 9.922], [3.612, 4.556, 9.515], [8.751, 0.485, 14.304], [6.418, 1.572, 5.442], [9.166, 7.465, 5.588], [0.401, 9.56, 10.494], [3.431, 10.082, 6.836], [10.021, 4.987, 6.077], [7.791, 7.989, 6.302], [2.642, 0.963, 6.472], [6.151, 4.342, 5.468], [6.517, 0.387, 7.786], [3.016, 8.874, 15.288], [9.712, 8.647, 12.649], [4.122, 0.471, 9.712], [7.15, 0.958, 14.037], [9.66, 3.036, 7.997], [7.202, 5.295, 10.182], [9.029, 7.041, 8.749], [10.364, 6.546, 6.218], [6.956, 3.012, 6.011], [6.589, 1.735, 8.672], [8.534, 3.008, 5.615], [9.867, 3.431, 6.422], [8.076, 5.298, 11.526], [9.382, 1.146, 15.71], [7.341, 9.453, 5.749], [6.882, 7.598, 23.143], [9.274, 9.347, 21.135], [4.074, 0.598, 23.09], [3.58, 3.676, 13.361], [6.553, 2.348, 21.332], [10.691, 0.594, 21.621], [6.881, 0.599, 23.143], [4.024, 9.349, 21.133], [10.741, 9.926, 13.792], [6.727, 7.714, 15.857], [4.48, 9.001, 14.733], [3.962, 2.518, 18.989], [1.189, 4.17, 17.576], [8.025, 9.347, 22.72], [2.701, 0.968, 16.086], [9.268, 2.202, 19.012], [5.44, 7.598, 21.616], [2.694, 7.282, 15.586], [3.894, 9.362, 18.93], [3.192, 3.243, 17.085], [10.7, 7.809, 15.293], [6.553, 5.847, 21.331], [4.024, 2.349, 21.134], [1.632, 0.595, 23.146], [4.024, 5.851, 21.134], [5.059, 1.764, 17.232], [9.322, 4.099, 23.095], [6.536, 7.315, 17.92], [2.777, 5.845, 22.721], [6.881, 4.099, 23.144], [1.302, 9.347, 21.333], [2.649, 9.233, 16.895], [8.026, 5.847, 22.721], [2.777, 2.346, 22.721], [10.567, 5.939, 17.704], [8.026, 2.347, 22.721], [1.632, 4.096, 23.149], [4.072, 4.098, 23.089], [8.733, 0.701, 17.106], [5.236, 7.571, 19.477], [9.274, 2.349, 21.136], [3.805, 5.739, 19.049], [10.559, 0.563, 19.468], [4.074, 7.598, 23.092], [10.689, 7.596, 21.621], [5.44, 4.099, 21.617], [5.289, 0.589, 19.491], [5.116, 4.132, 19.445], [7.466, 2.69, 18.157], [1.33, 7.48, 17.32], [1.302, 5.846, 21.334], [8.57, 5.165, 15.149], [2.542, 4.065, 19.305], [10.163, 7.576, 19.57], [1.301, 2.346, 21.336], [6.72, 0.605, 17.974], [8.014, 0.618, 19.512], [4.98, 6.092, 17.264], [1.633, 7.596, 23.146], [2.778, 9.345, 22.72], [10.689, 4.096, 21.622], [0.989, 4.408, 15.598], [9.323, 7.598, 23.096], [9.323, 0.596, 23.094], [2.814, 0.612, 18.885], [9.318, 9.431, 19.083], [5.441, 0.599, 21.618], [1.342, 0.452, 17.479], [6.552, 9.349, 21.33], [9.42, 2.686, 15.471], [9.274, 5.85, 21.136], [7.908, 6.118, 18.51], [7.635, 9.01, 18.137], [0.297, 4.037, 10.29], [10.106, 4.142, 19.38], [9.511, 5.908, 19.217], [5.299, 9.382, 17.426], [5.816, 9.209, 15.711], [7.668, 4.088, 16.652], [7.512, 3.917, 12.848], [2.047, 9.307, 14.107], [1.966, 3.308, 12.32], [8.704, 7.535, 15.439], [10.935, 2.283, 17.692], [10.005, 4.142, 14.736], [3.712, 5.894, 16.019], [4.27, 2.34, 14.624], [2.68, 7.676, 18.956], [10.767, 9.195, 17.677], [0.879, 6.716, 13.64]]}, "run_times": ["melt and quench of 2 cells with the learned potential PET-MAD, 64 runs (162 atoms): 2,296 to 6,358 s each on 4 vCPUs (AMD EPYC, Intel Xeon).", "r²SCAN relaxation, 126 runs (162 atoms): 115 to 1,462 s each on 16 vCPUs (AMD EPYC, Intel Xeon).", "HSE06 single point, 4 runs (162 atoms): 617 to 666 s each on 16 vCPUs (AMD EPYC)."]}